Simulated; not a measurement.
{"step": "Al(CH3)3* + ScBr3* → Al(CH3)3Br* + ScBr2*", "face": "Al₃Sc(111)", "about": "Part of a network of reactions for the thermal atomic layer deposition of Al3Sc on itself. The slab was cut from the crystal at rev-vdW-DF2's lattice (a = 4.094 Å), and is 7.3 Å thick, with its lowest 50% of atoms held and Al and Sc outermost. In rev-vdW-DF2 it had the lowest surface energy of 9 endings of 5 low-index faces that aren't polar, each in its smallest cell, at chemical potentials midway between those of the film's equilibria with its two neighbouring solids. In rev-vdW-DF2's tests of this slab with Cl, CO and an adatom, a finer k-mesh than the energies' moved an energy of adsorption by up to 0.03 eV (2.3%), a wider cell (where the site was the same) by 0.04 eV (2.8%), and more held layers by 0.11 eV (7.6%), where the percentages are of those energies' mean size.", "method": "Plane-wave PAW DFT in our DFT code. rev-vdW-DF2 made the structures and vibrations, from starts that learned potentials proposed, and r²SCAN+rVV10, optB88-vdW and RPBE are single points on those structures. optB88-vdW is close kin to rev-vdW-DF2, so their agreement shows little, and RPBE has no dispersion, so it binds large fragments too weakly. A star marks what is adsorbed. Each fragment is alone in its cell on a clean face, where a film that grows is crowded and rough. Energies are electronic, with no zero-point energy unless they say so. The slab is Al48Sc16, with its lowest 32 atoms held, in a cell of 1.16 nm² by 27.5 Å, with a dipole correction. Its k-mesh is 2×2 shifted for structures and 3×3 shifted for energies, which are extrapolated from a Gaussian smearing of 0.2 eV. Each energy had a search for lower electronic states. rev-vdW-DF2's also tested for a magnet, and the other methods have spin only where it found one. Wavenumbers are with the slab held still, so by the reduced mass the stretch of a bond to one of its atoms is too low, by up to about half where that atom is much the lighter. Reactants and products are each at their lowest found, and apart, from runs that aren't among those timed here. For a metal complex that any cycle doses, a whole silane, H2, O2, O3 and N2O, that is only among the forms in which it lands from the gas. Atoms count as bonded within 1.22 times the sum of their covalent radii plus 0.1 Å, and hollows of different stacking aren't told apart.", "search": "The learned potential PET-MAD began 36 scans and 80 guesses with the bonds half made, and refined the lowest. Another learned potential climbed from 32 copies of the lowest tops. DFT tried 1 of the lowest paths, and a lower one may exist. Moves between sites and conformers are taken to be faster than the step. One calculator jumped between all these structures, which is the likely cause of any warning on its trajectory's energy.", "known_errors": ["Against 15 barriers of small molecules on Ru, Rh, Ir and NiAl, derived from measurements (three are those of functionals that match molecular beams, one of them RPBE), the mean absolute error was 0.41 eV (46% of the mean size) in rev-vdW-DF2, 0.50 (55%) in r²SCAN+rVV10, 0.35 (39%) in optB88-vdW and 0.16 (18%) in RPBE. On average rev-vdW-DF2 put the 7 from the gas 0.56 eV (77%) too low, the 5 splittings on the surface 0.29 eV (31%) too low and the 3 recombinations 0.28 eV (22%) too high. In rev-vdW-DF2, 29 differences between them of over 0.2 eV (0.87 on average) were 58% off, and 86% had the right sign. So rev-vdW-DF2 missed our pass mark (0.2 eV and 25%, with differences under 50% off and 85% right in sign). RPBE met it. Trends between faces are barely tested. No measured case had a halogen, a precursor or a large ligand, or was on Mo or a silicide.", "In all 26 whole reactions that were checked against tabulated enthalpies (of metal halides, carbonyls and RuO₄), all four methods put the way from the gaseous precursor to the film too far uphill, by a mean 1.6 to 1.9 eV a molecule (47% to 57% of the mean size). Their spread doesn't show this error, and how it's shared among the steps is unknown.", "A random 162 steps were searched again on PET-MAD alone, about three times as hard and from another seed. In rev-vdW-DF2 its top was over 0.1 eV lower (about 14% of a typical barrier) in 24, and that much higher in 11. Only 10 of the lower ones were converged saddles that lead to the products, and those were at most 0.5 eV lower.", "As a test of the program alone, VASP made r²SCAN+rVV10 single points on the same structures for 1099 steps of smaller fragments without spin. Its barriers differed from our DFT code's by a mean 0.004 eV (0.6% of their mean size), and by at most 0.03."], "outcome": "The top is a saddle that was converged on DFT's forces, with a negative curvature along its mode. DFT relaxations from its two sides gave the structures before and after it. Those could stop at 0.05 eV/Å, so either may be a shelf and no true minimum. It's the highest point of a path of several stages, not all of which DFT followed.", "top_above_the_reactants_eV": {"rev-vdW-DF2": 0.71, "r²SCAN+rVV10": 0.77, "optB88-vdW": 0.66, "RPBE": 0.67, "range": "0.11 eV, 16% of their mean size (0.11 eV without RPBE)"}, "reaction_energy_eV": {"rev-vdW-DF2": 1.06, "r²SCAN+rVV10": 1.13, "optB88-vdW": 1.05, "RPBE": 0.9, "range": "0.23 eV, 22% of their mean size (0.08 eV without RPBE)", "signs": "agree"}, "rates": {"about": "By transition-state theory, at kT/h over the highest in free energy of the top and the two sides, with no tunnelling, diffusion or count of equivalent paths. Where two fragments meet, a constant is per site, and is to be multiplied by both coverages. The adsorbate's atoms vibrate harmonically on a rigid slab, with imaginary modes and those under 50 cm⁻¹ raised to that, which understates the entropy of what is loosely bound.", "°C": [200, 300, 400], "forward": {"rev-vdW-DF2_zero_point_change_to_the_top_eV": 0.01, "rev-vdW-DF2_prefactor_over_the_top_at_300_°C_per_s": "8.8e+12", "log10_rate_constant_per_s": {"rev-vdW-DF2": [2.6, 4.6, 6.1], "r²SCAN+rVV10": [1.8, 4.0, 5.6], "optB88-vdW": [2.7, 4.7, 6.2], "RPBE": [4.3, 6.1, 7.3], "range": [2.5, 2.1, 1.7], "range_without_RPBE": [0.9, 0.7, 0.6]}}, "backward": "In every method its free energy only falls, so it's at the theory's ceiling of kT/h, about 1e13 per s."}, "in_rev-vdW-DF2": {"apart": {"Al(CH3)3*": "Al to 2 Al and 1 Sc; C to 1 Sc; H to 1 Sc", "ScBr3*": "Sc to 3 Al; Br to 1 Sc (×3)", "Al(CH3)3Br*": "Br to 1 Al and 1 Sc; C to 1 Sc", "ScBr2*": "Sc to 3 Al and 2 Sc; Br to 1 Sc (×2)"}, "along_the_path": {"before": {"eV_against_the_top_on_the_structures_mesh": -0.63, "parting_Sc14–Br17_Å": 2.65, "forming_Al1–Br17_Å": 4.22, "bonded": "Al to 1 Al and 1 Sc; C to 1 Sc; Sc to 3 Al; Br to 1 Sc (×3)"}, "top": {"eV_against_the_top_on_the_structures_mesh": 0.0, "parting_Sc14–Br17_Å": 2.75, "forming_Al1–Br17_Å": 3.45, "bonded": "Sc to 3 Al; Br to 1 Sc (×3)"}, "after": {"eV_against_the_top_on_the_structures_mesh": -0.16, "parting_Sc14–Br17_Å": 2.83, "forming_Al1–Br17_Å": 2.68, "bonded": "Sc to 3 Al; Br to 1 Sc (×3)"}}, "at_the_top": {"bonds_to_the_slab_Å": {"Sc14–Al(s)": [2.85, 2.9, 2.91], "Br15–Sc(s)": [2.79], "Br16–Sc(s)": [2.77], "Br17–Sc(s)": [2.74]}, "own_bonds_Å": {"Al1–C2": 1.96, "Al1–C6": 1.97, "Al1–C10": 1.99, "Sc14–Br15": 2.64, "Sc14–Br16": 2.74, "Sc14–Br17": 2.75}, "bader_charge_e": -0.62, "bader_charges_e": {"Al1": 2.25, "C2": -0.73, "C6": -0.74, "C10": -0.7, "Sc14": 1.5, "Br15": -0.69, "Br16": -0.69, "Br17": -0.7}, "work_function_eV": {"clean": 4.43, "with_it": 4.27}, "d_band_centre_of_the_bonded_atoms_when_clean_eV": 1.95, "largest_move_of_a_slab_atom_Å": 0.29, "wavenumbers_cm-1": "39i 22 31 37 38 55 58 69 70 80 87 97 101 104 108 120 144 175 185 196 204 208 231 340 505 556 579 591 626 658 692 732 790 1105 1156 1187 1379 1388 1392 1399 1402 1414 2781 2885 2929 2938 2956 2979 2988 2999 3017", "structure_Å": "Al1 0.00 0.00 4.18; C2 -0.53 1.37 5.48; H3 -1.00 0.90 6.36; H4 -1.28 2.05 5.05; H5 0.32 1.98 5.83; C6 -1.36 -1.19 3.38; H7 -2.18 -0.63 2.90; H8 -1.81 -1.81 4.16; H9 -0.91 -1.87 2.63; C10 1.90 -0.49 3.83; H11 2.59 0.24 4.30; H12 1.97 -0.51 2.72; H13 2.20 -1.50 4.16; Sc14 3.78 0.89 2.11; Br15 5.91 2.29 2.76; Br16 4.86 -1.60 2.45; Br17 1.70 2.60 2.68; Al(s) 3.79 2.57 -0.26; Al(s) 5.23 0.15 -0.29; Al(s) 2.32 0.06 -0.20; Sc(s) 6.63 2.58 0.08; Sc(s) 3.85 -2.36 -0.01; Sc(s) 0.96 2.58 0.04"}}, "notes": ["In rev-vdW-DF2, r²SCAN+rVV10, optB88-vdW, RPBE the top lies below the reactants or the products, so the barrier is only the rise to the higher of those."], "run_times": ["a search for a fragment's poses with the learned potential PET-MAD (77 atoms): 816 s on 16 vCPUs (AMD EPYC).", "a search for a step's saddles with the learned potential PET-MAD (81 atoms): 3,876 s on 16 vCPUs (AMD EPYC).", "rev-vdW-DF2 search for a saddle and its ends in our DFT code, with the learned potential PET-MAD choosing the steps (81 atoms): 2,264 s on 16 vCPUs (AMD EPYC).", "rev-vdW-DF2 relaxation of a slab in our DFT code (64 atoms): 17 s on 16 vCPUs (AMD EPYC).", "rev-vdW-DF2 single point on a slab in our DFT code, with a search for lower electronic states, 3 runs (64 to 81 atoms): 16 to 355 s each on 16 vCPUs (AMD EPYC).", "r²SCAN+rVV10 single point on a slab in our DFT code, with a search for lower electronic states, 2 runs (64 to 81 atoms): 80 to 87 s each on 16 vCPUs (AMD EPYC).", "optB88-vdW single point on a slab in our DFT code, with a search for lower electronic states, 2 runs (64 to 81 atoms): 23 to 50 s each on 16 vCPUs (AMD EPYC, Intel Xeon).", "RPBE single point on a slab in our DFT code, with a search for lower electronic states, 2 runs (64 to 81 atoms): 19 to 25 s each on 16 vCPUs (AMD EPYC).", "searches for saddles and their ends with a learned potential, and not DFT (81 atoms): 42 s on one shared H100.", "rev-vdW-DF2 force constants of an adsorbate by finite differences in our DFT code, 3 runs (81 atoms): 281 to 393 s each on 16 vCPUs (AMD EPYC)."]}